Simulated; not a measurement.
{"formula": "KTaO3", "space_group": "Pm-3m", "property": "relaxed structure and ground state", "method": {"name": "BLYP", "program": "dft", "in_general": "The crystal is relaxed with density functional theory in a plane-wave PAW code, using BLYP, a GGA functional, with spin. DFT starts from a learned potential's guess (PET-MAD or PET-OMat) where that lies near the starting structure, and from the starting structure too where the guess goes far. A few collinear magnetic orders are tried wherever a moment survives, and the relaxation keeps the starting symmetry unless such an order lowers it. All this is at 0 K, for perfectly ordered crystals, without zero-point energy, spin–orbit coupling, a Hubbard U or long-range dispersion forces."}, "values": {"volume_Å3_per_atom": 13.35, "density_g_per_cm3": 6.67, "formation_energy_eV_per_atom": -2.799, "band_gap_eV": 2.14, "least_direct_gap_eV": 2.76, "magnetic_order": "none"}, "structure": {"cell": {"a": 4.057}, "sites": [["K", "1a", 0, 0, 0], ["Ta", "1b", 0.5, 0.5, 0.5], ["O", "3c", 0, 0.5, 0.5]], "relaxed_in": "BLYP", "starting_structure": "a measured one from the Crystallography Open Database", "before_relaxation": {"space_group": "Pm-3m", "cell": {"a": 3.988}, "sites": [["K", "1a", 0, 0, 0], ["Ta", "1b", 0.5, 0.5, 0.5], ["O", "3c", 0, 0.5, 0.5]]}}, "measured": ["Measured at 298 K: a = 3.988 Å (Zhurova et al., Acta Crystallographica B, 2000; COD 2102087). The relaxed volume is 5.3% larger."], "notes_on_the_results": {"notes": ["Relaxed KTaO₃: space group Pm-3m, 5 atoms in the primitive cell, 13.35 Å³ per atom, 6.67 g/cm³", "Neighbours: K has 12 O at 2.87 Å [KO₁₂ cuboctahedron]. Ta has 6 O at 2.03 Å [TaO₆ octahedron]. O has 2 Ta at 2.03 Å (180° apart) and 4 K at 2.87 Å. The shortest K–Ta distance is 3.51 Å.", "Formation energy: −2.799 eV per atom, from bcc K (space group Im-3m), bcc Ta (space group Im-3m) and O₂ molecules.", "Magnetism: no moments survive from a start with parallel spins.", "Band gap (BLYP): 2.14 eV, indirect, from R to Γ. The least direct gap is 2.76 eV, at Γ."]}, "run_times": {"this_calculation": ["BLYP single point, 2 runs (5 atoms): 1 s (9×9×9 k-mesh) and 3 s (128 k-points, spin-polarised) on 4 vCPUs (AMD EPYC).", "BLYP relaxation (5 atoms, 128 k-points, 5 steps): 5 s on 4 vCPUs (AMD EPYC).", "BLYP single point with band energies, 2 runs (5 atoms, 128 k-points): 1 s (bands at 49 k-points) and 3 s (bands at 4 k-points) on 4 vCPUs.", "Together these used 52 vCPU-seconds."]}}